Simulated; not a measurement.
{"formula": "KNaS", "space_group": "Pnma", "property": "point defect", "of": {"defect": "P on S's site"}, "method": {"name": "r²SCAN supercell at one k-point, searched from several starting structures in PBEsol, corrected for its size, and set against HSE06's band edges", "program": "VASP 6.6.1, with our DFT code for the band edges and the permittivity, and pydefect 0.10.1 for the correction", "known_error": "Twenty-four acceptors' levels were 0.26 eV from measured ones on average, and mostly too deep; formation energies were 0.5 eV off for Schottky and Frenkel pairs, nearly all in halides, and a like calculation of neutral oxygen vacancies was 0.8 eV off."}, "notes": ["Charges from +3 to −1 were calculated, in a supercell of 48 atoms whose images lie 11.4 Å apart. There, at one mean-value k-point, away from Γ, VASP relaxed 24 defect structures with PBEsol, and then, with r²SCAN, the best at each charge that the defect held. A relaxation stops, often at its first step in the second functional, once it is predicted to gain under 4 meV more in the first or 8 meV in the second, and that gain is counted. One that runs out of steps may have up to 50 meV left. The size correction (after Kumagai and Oba) uses a static permittivity of 7.4 to 8.1 by axis.", "Aligned by the mean electrostatic potential, HSE06's valence-band top lies 0.43 eV below r²SCAN's, and its conduction-band bottom 0.04 eV below r²SCAN's, whose gap is 3.23 eV with the supercell's settings. Unless it is said below, a deep level stays put while those edges move, so its depth changes by that edge's shift.", "The remaining notes are on the crystal's structure and ground state.", "The gap in r²SCAN is typically 20 to 30% too narrow, by our tests."], "structure": {"cell": {"a": 7.783, "b": 4.632, "c": 8.297}, "sites": [["K", "4c", 0.0121, 0.25, 0.1845], ["Na", "4c", 0.146, 0.25, 0.5757], ["S", "4c", 0.282, 0.25, 0.8953]], "relaxed_in": "r²SCAN", "starting_structure": "a calculated one from the Materials Project"}, "values": {"host_band_gap_eV": 3.62, "stable_charges": [3, 1, 0, -1], "transition_levels": [{"charges": "+3/+1", "above_valence_band_eV": 0.5, "below_conduction_band_eV": 3.11}, {"charges": "+1/0", "above_valence_band_eV": 0.69, "below_conduction_band_eV": 2.92}, {"charges": "0/-1", "above_valence_band_eV": 2.1, "below_conduction_band_eV": 1.52}], "formation_energy_with_fermi_level_at_valence_band_top_eV": {"+3": -0.77, "+2": -0.13, "+1": 0.23, "0": 0.92, "-1": 3.02}, "formation_energy_with_fermi_level_in_mid_gap_eV": 0.92, "growth_for_these_energies": {"favours_the_defect": "most", "chemical_potentials_from_elements_at_0_K_eV": {"P": -0.95, "S": -3.36}, "in_equilibrium_with": ["solid K₂S from the Materials Project", "solid K₅P₄ (structure by analogy)", "solid Na₃P from the Materials Project"]}, "unpaired_electrons": {"+3": 0, "+1": 2, "0": 1, "-1": 0}, "capture_of_a_carrier": {"charge_before": -1, "captures": "hole", "zero_phonon_line_eV": 2.09, "relaxation_energy_eV": 0.57, "mean_phonon_energy_meV": 27, "huang_rhys_factor": 21.4, "classical_barrier_to_nonradiative_capture_eV": 1.01, "emission_peak_if_radiative_eV": 1.52, "emission_width_at_300_K_eV": 0.42}}, "ground_state": {"method": "r²SCAN", "program": "our DFT code", "energy_above_hull_meV_per_atom": 0, "magnetic_order": "none"}, "notes_on_the_results": {"notes": ["The level (+3/+1) takes more than one electron at once (negative U), and there the charge +2 lies 0.14 eV higher.", "At a charge of −1, it has 4 Na at 2.79 to 2.85 Å and 5 K at 3.19 to 3.30 Å, where S had 4 Na at 2.81 to 2.86 Å and 5 K at 3.19 to 3.32 Å. At a charge of 0, with one unpaired electron and 72% of the atoms' spin on one P, it has 4 Na at 2.88 to 2.95 Å and 6 K at 3.25 to 3.87 Å, where S had 4 Na at 2.81 to 2.86 Å and 6 K at 3.19 to 3.92 Å. At a charge of +1, with two unpaired electrons and 72% of the atoms' spin on one P, it has 4 Na at 2.97 to 3.05 Å and 6 K at 3.39 to 3.95 Å, where S had 4 Na at 2.81 to 2.86 Å and 6 K at 3.19 to 3.92 Å. At a charge of +3, it has 2 S at 2.21 Å, 3 Na at 2.72 to 2.95 Å and 2 K at 3.39 Å, where S had 4 Na at 2.81 to 2.86 Å and 5 K at 3.19 to 3.32 Å (of which 3 K are now 4.64 to 5.26 Å away and 1 Na is now 4.85 Å away), and lies 2.2 Å off the site, and one Na atom has moved 1.7 Å away from the defect's site.", "At a charge of −1 the defect can capture a hole from the valence-band top, which frees 2.09 eV. The atoms then move, by 1.9 amu^½ Å in mass-weighted distance, and give 0.57 eV to phonons, so the emission peaks at 1.52 eV. Of that relaxation, 0.33 eV is the correction for the cell's size, mostly for the ions' polarisation beyond it. The motion and its forces are only those within the cell. By the forces that set off that motion, the phonons' mean energy is 27 meV, and so the Huang–Rhys factor is 21. That makes the band 0.29 eV wide at half its height in the cold, and 0.42 eV at 300 K. The two states' parabolas cross 1.0 eV up, which is the classical barrier to capture without light. Any error in HSE06's gap passes into these energies. Stiff modes rule the phonons' mean energy, so the Huang–Rhys factor is a lower bound. The hole is taken from its band's edge, though by this method it first traps itself in this crystal, by 0.27 eV, which would lower the zero-phonon line by as much. In our tests in GaN, this method's emission peaks were 0.15 to 0.9 eV too low.", "With the Fermi level less than 0.26 eV above the valence-band top, or less than 0.60 eV below the conduction-band bottom, its energy is below zero, so it would form until it had pushed the Fermi level back.", "The size correction reaches 2.1 eV, so the energy at a charge of +3 is less sure. Each charge's spin was chosen at a k-point that splits degenerate levels, and in PBEsol unless another came close there, so a higher one may be the true one. At a charge of +3 it has moved so far that it is really an interstitial beside a vacancy. Only the nearest neighbours are listed, so longer bonds may be left out. HSE06 often makes so wide a gap too narrow, by a few tenths of an eV or, in the widest, by over 2 eV, so levels may lie further from one edge or both than is given, and one just inside the true gap may be missed. The edges' error also passes into the formation energies of charged states, and of those with a shallow or localised carrier."]}, "run_times": {"this_property": ["Our DFT code, r²SCAN single point (12 atoms, 45 k-points): 6 s on 4 vCPUs (Intel Xeon Platinum 8488C).", "Our DFT code, HSE06 single point (12 atoms, 16 k-points): 25 s on 16 vCPUs (Intel Xeon).", "Our DFT code, r²SCAN single point with band energies (12 atoms, 72 k-points, bands at 4 k-points): 12 s on 4 vCPUs (Intel Xeon).", "Our DFT code, r²SCAN DFPT Γ-point phonons, permittivity and Born charges with their ground state (12 atoms, 45 k-points, further k-points of its own for the field's response): 42 s on 4 vCPUs (AMD EPYC 9R45).", "pydefect, finite-size charge corrections, 27 runs: 2 to 3 s each on 4 vCPUs, summing to 59 s.", "Its runs, timed or not, include those on the perfect crystal, and any on an element, but not those behind its hull of competing phases."]}}